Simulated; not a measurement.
{"formula": "Cs3TbF6", "space_group": "Fm-3m", "property": "large polarons", "method": {"name": "r²SCAN, by Fröhlich's model and Feynman's solution of it, from the band masses, the Born charges and the vibrations at Γ", "program": "our DFT code", "known_error": "In our tests on six simple semiconductors and halides, the electrons' coupling lay within 20% of the value that follows from measurements in five (listed by Devreese, arXiv:cond-mat/0004497) and was half of it in CuCl (whose measured phonon we took from memory), and holes, edges of d or f bands and compounds of Pb, Bi or Po weren't tested; none of those tests used our PAW files with 4f in the core."}, "notes": ["With 4f held in the core, the band edges are those of the other electrons, and the real crystal may have a 4f level between them.", "Masses are in electron masses, at the polar phonons' energy from each band edge, and α is the Fröhlich coupling. The model leaves out short-range forces, which can trap a carrier whatever its α.", "The remaining notes are on the crystal's structure and ground state.", "A real form can lie above another if it is made at high pressure or temperature. DFT can also misrank two forms, as r²SCAN puts rutile above anatase, and hcp Co above bcc.", "Tb is calculated as trivalent, with its 4f electrons held in the core, so their moment and levels are left out. Its PAW file is pslibrary's, regenerated with an added f projector that was set by agreement with VASP.", "Tb's filled 4f level can really lie above the anions' bands, and narrow the gap greatly.", "The gap in r²SCAN is usually too narrow, unless a real 4f level lies inside it."], "caution": "Some of these results are doubtful; see the notes after them.", "values": {"electron_frohlich_coupling": null, "electron_polaron_binding_meV": null, "electron_polaron_mass_m_e": null, "hole_frohlich_coupling": null, "hole_polaron_binding_meV": null, "hole_polaron_mass_m_e": null, "mean_longitudinal_polar_phonon_meV": null}, "structure": {"cell": {"a": 9.96}, "sites": [["Cs", "4a", 0, 0, 0], ["Cs", "8c", 0.25, 0.25, 0.25], ["Tb", "4b", 0.5, 0.5, 0.5], ["F", "24e", 0.2812, 0, 0]], "relaxed_in": "r²SCAN", "starting_structure": "a calculated one from the Materials Project"}, "ground_state": {"method": "r²SCAN", "program": "our DFT code", "energy_above_hull_meV_per_atom": 38, "magnetic_order_without_4f_moments": "none"}, "notes_on_the_results": {"notes": ["A vibration at Γ is imaginary, at 88i cm⁻¹, so the crystal would distort. That vibration's kinetic energy is 100% F.", "ε∞ is 2.12. What follows is for the undistorted crystal, and leaves out any vibration that stays imaginary with the long wave's own field. By the others, 1/ε∞ − 1/ε₀, as a mean over directions, is 0.538, which is over 1/ε∞, as it can be only in an unstable crystal. The longitudinal polar modes that screen most lie between 7 and 55 meV. One mean stands for them only roughly. Of all this, only ε∞ counts as a value.", "Electrons, at Γ: the conductivity mass is 0.48, and α uses ⟨√m⟩² = 0.48. Summed over the polar modes, α is 11.31, and with a mean phonon of 17 meV the length √(ħ/2mω) is 21.6 Å. The polaron is bound by 280 meV, and its mass is 100. The polaron's binding and mass are unsure, since so strongly coupled a carrier may well trap itself and hop, which a large polaron's model doesn't describe. None of these numbers for the electrons counts as a value, since the crystal would distort.", "Holes, at X: the conductivity mass is 0.89, and α uses ⟨√m⟩² = 3.1, over 3 bands. Summed over the polar modes, α is 28.72, and with a mean phonon of 17 meV the length √(ħ/2mω) is 8.5 Å. The polaron is bound by 1540 meV, and its mass is 310000. With the band's anisotropy, the coupling is taken to add to the polaron's mass as α = 64.63 would in a round band. The bands' mixing, which is left out, would make the polaron heavier. By direction and band, the masses run from about 0.45 to 120 or more, so one mass stands for them only roughly. The polaron's binding and mass are unsure, since so strongly coupled a carrier may well trap itself and hop, which a large polaron's model doesn't describe. None of these numbers for the holes counts as a value, since the crystal would distort, and since in some directions their band turns back short of the energy at which its mass is fitted, which can make the conductivity mass several times too light.", "The remaining notes are on the crystal's structure and ground state.", "The crystal lies 38 meV per atom above another structure of this formula, one from OQMD in space group P2_1/c."]}, "run_times": {"this_property": ["Our DFT code, r²SCAN DFPT Γ-point phonons, permittivity and Born charges with their ground state (10 atoms, 4×4×4 k-mesh): 1.7 min on 16 vCPUs (AMD EPYC).", "Our DFT code, r²SCAN single point with band energies, 2 runs (10 atoms, 4×4×4 k-mesh): 14 s (bands at 49 k-points) and 15 s (bands at 56 k-points) on 4 vCPUs (AMD EPYC).", "Together these used 29 vCPU-minutes."]}}